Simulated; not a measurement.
{"formula": "MnSO4", "space_group": "C2/c", "property": "Bader charges", "method": {"name": "r²SCAN+U (U = 1.7 eV on Mn), with Bader's analysis of the density", "program": "our DFT code", "known_error": "In our tests on over 100 crystals, our DFT code's and VASP's mean charges of an element differed by 0.01 e in the median, and by about 0.3 e at most, in perchlorates, where our DFT code's match a calculation with all the electrons."}, "notes": ["A Bader charge is not an oxidation state: in a salt it's usually smaller, and in an alloy it also counts how the atoms share the space.", "Our own script averages the atoms' charges, and gives any maximum of the density on a bond between two like atoms of a non-metal or metalloid to those atoms.", "The remaining notes are on the crystal's structure and ground state.", "In our tests on oxides of divalent Mn or Ni, the gap in r²SCAN with a U was mostly too narrow, by up to 1.8 eV.", "r²SCAN+U can choose the wrong magnetic order, or give one to a crystal that really has none."], "values": {"mean_charges_e": {"Mn": 1.62, "S": 4.08, "O": -1.43}, "mean_basin_volumes_Å3": {"Mn": 12.5, "S": 3.4, "O": 16.0}}, "structure": {"cell": {"a": 7.955, "b": 5.357, "c": 7.566, "beta": 97.1}, "sites": [["Mn", "4c", 0.25, 0.25, 0], ["S", "4e", 0, 0.1165, 0.25], ["O", "8f", 0.0083, 0.2719, 0.09], ["O", "8f", 0.1559, 0.0396, 0.7732]], "relaxed_in": "r²SCAN+U (U = 1.7 eV on Mn)", "starting_structure": "a calculated one from the Open Quantum Materials Database"}, "ground_state": {"method": "r²SCAN+U", "program": "our DFT code", "energy_above_hull_meV_per_atom": 85, "magnetic_order": "antiferromagnetic"}, "notes_on_the_results": {"notes": ["The remaining notes are on the crystal's structure and ground state.", "The crystal lies 85 meV per atom above another structure of this formula, a measured one (COD 1538523) in space group Cmcm."]}, "run_times": {"this_property": ["Our DFT code, r²SCAN+U single point with Bader charges (24 atoms, 128 k-points, spin-polarised): 41 s on 16 vCPUs (Intel Xeon)."]}}